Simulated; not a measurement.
{"formula": "Y3ScAl4", "space_group": "P4/mmm", "property": "optical response and colour of a metal", "method": {"name": "r²SCAN", "program": "dft", "known_error": "In our tests on 21 metals, its reflectance near 633 nm missed the measured one by 4 percentage points in the median, but by 19 to 28 in copper, TiN and AuAl₂, and in an earlier test by 38 in VN."}, "notes": ["The spectrum is that of independent particles, without local fields or spin–orbit coupling. The free electrons' damping isn't calculated, but taken as 0.1 eV. The transitions between bands are smeared by 0.1 eV, and their lifetimes, which would smooth peaks and dips, are left out.", "A reflectance is a flat surface's at normal incidence, and the colour is that of its mirror reflection in daylight. They and ε are means over polarisations. The film is free-standing and has that mean ε, and the sunlight is AM1.5G. The sphere is far smaller than the wavelength, and a value for a range is a mean over photon energy.", "The lowest plasmon is taken as the first energy at which ε₁ rises through zero with an ε₂ under 2, or under 5 if that zero is sharp. The strongest peak of energy loss can lie far higher. Over 8 eV ε₁ often grazes zero, so the plasmon can be many eV wide, and another zero could have counted. Its energy hasn't been tested against measurement."], "structure": {"cell": {"a": 3.537, "c": 14.27}, "sites": [["Y", "1a", 0, 0, 0], ["Y", "2g", 0, 0, 0.2597], ["Sc", "1b", 0, 0, 0.5], ["Al", "2h", 0.5, 0.5, 0.1302], ["Al", "2h", 0.5, 0.5, 0.3925]], "relaxed_in": "r²SCAN", "starting_structure": "a calculated one from the Alexandria database"}, "values": {"unscreened_plasma_energy_of_free_electrons_eV": 3.36, "least_unscreened_plasma_energy_over_polarisations_eV": 2.71, "polarisation_of_plasmon_and_onset": "across c", "lowest_plasmon_eV": 13.84, "interband_onset_eV": null, "reflectance_percent": {"450 nm": 59, "550 nm": 61, "633 nm": 62, "650 nm": 61}, "permittivity_at_633_nm": {"ε1": -0.89, "ε2": 32}, "interband_ε2": {"0.5 eV": 18, "0.75 eV": 18, "1 eV": 23, "1.25 eV": 29, "1.5 eV": 34, "2 eV": 31, "3 eV": 15, "5 eV": 4.4}, "plasmonic_quality_−ε1/ε2_at_633_nm": 0.03, "colour_CIELAB": {"L*": 82, "a*": 0, "b*": 2, "C*": 2}, "sunlight_absorbed_by_an_opaque_piece_percent": 42, "daylight_through_a_10_nm_film_percent": 17, "width_of_hyperbolic_range_eV": 0.0, "absorption_of_a_small_sphere_in_water_um2_per_um3": {"400 to 700 nm": 13, "700 to 1350 nm": 3.3}, "mean_interband_ε2_from_800_to_2500_nm": 24}, "ground_state": {"method": "r²SCAN", "program": "dft", "energy_above_hull_meV_per_atom": 42, "magnetic_order": "none"}, "notes_on_the_results": {"notes": ["The free electrons' plasma energy is 3.36 eV (3.6 across c and 2.7 along c). The plasmon is given for light polarised across c, where the crystal conducts best. That polarisation's ε₁ first rises through zero at 0.61 eV, but with an ε₂ of 14 that is too damped to count as a plasmon. The lowest zero that is sharp, or has little loss, is the plasmon at 13.84 eV.", "Up to 8 eV, the mean ε₂ of the transitions between bands has local peaks of 35 at 1.6 eV and 6.7 at 6.6 eV. For light polarised across c, the ε₂ of the transitions between bands is already over 1 at 0.3 eV, the lowest energy that is looked at, so no onset is given. A clear window, in which it stays under 1 just above the plasmon, is looked for only where the plasmon lies under 5 eV.", "Between 0.5 and 5 eV, a small sphere of it in water absorbs with its most prominent peak at 4.96 eV, where its cross-section for each volume is 116 μm² per μm³ and ε is −2.3 + 3.7i for the polarisation that absorbs most. The sphere's plasmon needs ε₁ near −3.5 and a small ε₂.", "From 5.77 eV to 6.08 eV, ε₁ is negative for one polarisation and positive for another. But to count as hyperbolic it has to be larger in size than ε₂ in both, and no such range is 0.05 eV wide. Within that stretch it comes nearest at 5.92 eV, where ε is −0.80 + 5.7i across c and 0.46 + 5.7i along c."]}, "run_times": {"this_property": ["r²SCAN single point with independent-particle optics (8 atoms, 324 k-points, 162-point k-mesh for the optics, 101 bands, k·p interpolation between the k-points): 61 s on 4 vCPUs (AMD EPYC)."]}}